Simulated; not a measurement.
{"formula": "Ga2S3", "space_group": "Cc", "property": "core-level binding energy in X-ray photoemission", "of": {"line": "Ga 2p3/2"}, "method": {"name": "HSE06 without the valence electrons' spin–orbit coupling, with a core electron taken out of one atom in a supercell of 40 atoms, and the valence electrons relaxed (ΔSCF)", "program": "dft", "known_error": "In our tests without moments, this calculation in HSE06 put 15 measured lines of elements past Ti too low by 0.4 to 2.8 eV, so only differences between one element's crystals should be set against measurements."}, "notes": ["The hole leaves the supercell charged. The DFT code adds 0.39 eV for its periodic images, with the electrons' permittivity of 5.3 to 5.6 that it gives in r²SCAN.", "Counted from the valence band's top, an energy tells as much of that top as of the atom's charge, and a spectrum that is counted from the Fermi level would lie higher.", "The sites of Ga are numbered as the structure lists them, and a value without a site is the mean over its atoms.", "The energies are the calculation's own, with no measured line to set their scale. In the supercell, the DFT code's search for a lower state of the electrons was off. Satellites, vibrations and surfaces are left out.", "The remaining notes are on the crystal's structure and ground state.", "The gap in r²SCAN is typically 20 to 30% too narrow, by our tests."], "structure": {"cell": {"a": 11.254, "b": 6.459, "c": 7.059, "beta": 121.07}, "sites": [["Ga", "4a", 0, 0.0663, 0], ["Ga", "4a", 0.159, 0.4024, 0.4902], ["S", "4a", 0.0304, 0.4128, 0.1076], ["S", "4a", 0.202, 0.0894, 0.6343], ["S", "4a", 0.3631, 0.4129, 0.117]], "relaxed_in": "r²SCAN", "starting_structure": "a measured one from the Crystallography Open Database"}, "values": {"binding_energy_from_the_valence_band_top_eV": 1113.85, "binding_energy_from_the_valence_band_top_by_site_eV": {"Ga1": 1113.84, "Ga2": 1113.85}, "counted_from": "the valence band's top"}, "ground_state": {"method": "r²SCAN", "program": "dft", "energy_above_hull_meV_per_atom": 0, "magnetic_order": "none"}, "notes_on_the_results": {"notes": ["The same calculation in plain r²SCAN gives a mean of 1119.67 eV. Part of that difference is the core's own, and alike in all of the element's crystals."]}, "run_times": {"this_property": ["HSE06 single point (10 atoms, 16 k-points): 12 s on 16 vCPUs (AMD EPYC).", "r²SCAN DFPT permittivity and Born charges with their ground state (10 atoms, 100 k-points, 100-point k-mesh for the density and further k-points of its own for the field's response): 34 s on 16 vCPUs (Intel Xeon).", "pydefect, image-charge correction: 2 s on 4 vCPUs (AMD EPYC).", "HSE06 ΔSCF core-level binding energy from a ground state and a spin-polarised core-hole run, 2 runs (40 atoms, 4 k-points): 12 to 13 min each on 16 vCPUs (AMD EPYC).", "r²SCAN single point (10 atoms, 16 k-points): 9 s on 4 vCPUs (AMD EPYC).", "r²SCAN ΔSCF core-level binding energy from a ground state and a spin-polarised core-hole run, 2 runs (40 atoms, 4 k-points): 24 to 25 s each on 16 vCPUs (AMD EPYC).", "Together these used 7.0 vCPU-hours."]}}